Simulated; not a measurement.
{"formula": "TaCoB3", "space_group": "Cmcm", "property": "Bader charges", "method": {"name": "r²SCAN, with Bader's analysis of the density", "program": "our DFT code", "known_error": "In our tests on over 100 crystals, our DFT code's and VASP's mean charges of an element differed by 0.01 e in the median, and by about 0.3 e at most, in perchlorates, where our DFT code's match a calculation with all the electrons."}, "notes": ["Sites are numbered by element in the order of the structure's list, and are given only where an element's atoms differ by 0.05 e or more.", "A Bader charge is not an oxidation state: in a salt it's usually smaller, and in an alloy it also counts how the atoms share the space.", "Our own script averages the atoms' charges, and gives any maximum of the density on a bond between two like atoms of a non-metal or metalloid to those atoms.", "Electrons between the atoms, as in an electride, count as an atom's unless the density has a maximum there.", "The values leave out spin–orbit coupling.", "The remaining notes are on the crystal's structure and ground state.", "r²SCAN puts the magnetic metals Cr, Fe and Co too low in energy beside many of their compounds, so one that has been made can seem unstable, most of all where that element is among its competing phases."], "structure": {"cell": {"a": 3.178, "b": 17.725, "c": 3.053}, "sites": [["Ta", "4c", 0, 0.077, 0.25], ["Co", "4c", 0, 0.7947, 0.25], ["B", "4c", 0, 0.3701, 0.25], ["B", "4c", 0, 0.4743, 0.25], ["B", "4c", 0, 0.6824, 0.25]], "relaxed_in": "r²SCAN", "starting_structure": "a calculated one from the Alexandria database"}, "values": {"mean_charges_e": {"Ta": 1.6, "Co": 0.24, "B": -0.61}, "charges_of_unlike_sites_e": {"B1": -0.7, "B2": -0.84, "B3": -0.3}, "mean_basin_volumes_Å3": {"Ta": 10.8, "Co": 9.5, "B": 7.6}}, "ground_state": {"method": "r²SCAN", "program": "our DFT code", "energy_above_hull_meV_per_atom": 25, "magnetic_order": "none"}, "run_times": {"this_property": ["Our DFT code, r²SCAN single point with Bader charges (10 atoms, 1,056 k-points): 52 s on 4 vCPUs (AMD EPYC)."]}}